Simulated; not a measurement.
{"formula": "LiCeSn", "space_group": "P6_3mc", "property": "a calculation that gave no result", "of": {"calculation": "a Mössbauer calculation", "settings": {"element": "Sn"}}, "method": {"name": "a Mössbauer calculation, for the crystal as relaxed in r²SCAN", "program": "dft"}, "notes": ["The remaining notes are on the crystal's structure and ground state.", "r²SCAN leaves the 4f electron of trivalent Ce at the Fermi level, which can make an insulator a metal. A partly filled 4f shell has several states in r²SCAN, and a calculation can end in one that is up to 0.1 eV per atom above the lowest.", "r²SCAN can give a metal moments that are too large, or that the real one lacks, and can choose the wrong order."], "caution": "The crystal's structure or ground state is in some doubt; see the notes after the results.", "structure": {"cell": {"a": 9.588, "c": 7.892}, "sites": [["Li", "2b", "1/3", "2/3", 0], ["Li", "6c", 0.1669, 0.8331, 0.3728], ["Ce", "2a", 0, 0, 0.1667], ["Ce", "6c", 0.4876, 0.5124, 0.6705], ["Sn", "2b", "1/3", "2/3", 0.3991], ["Sn", "6c", 0.1667, 0.8333, 0.9404]], "relaxed_in": "r²SCAN", "starting_structure": "a calculated one from the Materials Project"}, "ground_state": {"method": "r²SCAN", "program": "dft", "energy_above_hull_meV_per_atom": 0, "magnetic_order": "ferrimagnetic", "kind_of_order_is_decided_in_this_method": false}, "notes_on_the_results": {"notes": ["It was stopped before it finished.", "The remaining notes are on the crystal's structure and ground state.", "The magnetic order is undecided, since the lowest states are too close to rank with confidence.", "A further run with spin–orbit coupling ended with markedly other moments than the ground state's, which may or may not be the coupling's doing."]}, "run_times": {"this_calculation": ["r²SCAN single point with electric field gradients, with its SCF unconverged (24 atoms, 300 k-points, spin-polarised): 3.6 h on 16 vCPUs (AMD EPYC).", "r²SCAN single point with electric field gradients, unfinished (24 atoms, 300 k-points, spin-polarised): 5.0 h on 16 vCPUs (AMD EPYC).", "Together these used 138 vCPU-hours."]}}